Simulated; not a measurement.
{"film": "amorphous In–Ga–Zn oxide (In:Ga:Zn = 2:1:3)", "defect": "one added H", "series": "Added H atoms in amorphous In–Ga–Zn oxide (In:Ga:Zn = 2:1:3), from site to site", "method": "Plane-wave PAW DFT in our DFT code, at the one k-point (¼, ¼, ¼) and at the film's own fixed lattice. r²SCAN found the structures, with the middle of a smooth cutoff at 330 eV in the searches and then at 540 eV. HSE06, DD-PBE0 and HISS are single points at those structures, at 510 eV. DD-PBE0 has 1/ε∞ = 0.26 of exact exchange, by the film's calculated ε∞, and HISS is a double range-separated hybrid. An even number of electrons was relaxed without spin, and then tested for a lower magnetic state in r²SCAN, but in the hybrids only at saddles with a narrow gap. \"HSE06, relaxed\" is no single point, but has each structure converged again in HSE06. At each charge DFT relaxed starting structures about the site, and for a full shell that stayed there a learned potential proposed more. The lowest form at the site was taken, which needn't be the lowest in the cell. Where hops were searched, it then settled, step by step, into any lower minimum that it reaches with its electrons kept, either over less than 0.2 eV or, if that minimum is no hop away, by a way no higher than its lowest hop. Values are for the settled form unless they say otherwise. H was searched throughout one sphere, of radius 3.5 Å about an O, so its forms lie at different places. At +1 it's a hydroxyl. At −1 it was searched as H⁻ on metal, and separately as a hydroxyl beside two electrons that metals trap within 4.2 Å of the H, and a level takes the lower of those in each method unless it says otherwise. That second search mostly began by drawing two metals together as the O between them made way. It had no learned potential, hops or settling, so how fast its form arises is unknown, and charge 0 wasn't started from it. A hop moves an O or H by over 1.5 Å to another site, or changes what an H is bonded to. It keeps any trapped electrons at every minimum and saddle on its way, and in r²SCAN has a barrier back of at least 0.15 eV. Its barrier is r²SCAN's highest saddle over the start, with no zero-point energy or correction for images. Where it has several, those within 0.1 eV of that one were tested too, and some lower ones, as where its prefactor is large. Its rate adds the waiting time over any of them that lengthens the wait by a quarter or more in some method. An untested one may still be the slowest. A rate is along that one way, and counts no time in any minimum but the start. A hop's end may fall further. A single hop may be undone, so these aren't the activation energies of diffusion. Climbing-image nudged elastic bands (NEBs) ran towards the likeliest neighbouring minima. A saddle was sought at each hump, and any that converged was relaxed down both sides, until saddles, or NEBs with no hump, joined the two ends, or a few rounds had run. The lowest hops found are given, with each sort of end in turn. Rates are from harmonic transition-state theory with quantum modes and no thermal expansion, times Skodje and Truhlar's tunnelling factor for a parabolic barrier. A prefactor is one saddle's rate divided by exp(−barrier/kT), so it includes the zero-point energy, which the barrier leaves out. Every method's rate has r²SCAN's prefactor, in which any other mode within 15 cm⁻¹ of zero counts as 15. The modes are the whole cell's, at the lower cutoff. Structures and charges are r²SCAN's. In, Ga and Zn count as bonded to O within 2.65, 2.35 and 2.5 Å, and to H within 2.45, 2.2 and 2.25. A bond to O is broken or made if it passes that by 0.15 Å on both sides. Coordinates are in Å from the O, the vacant site, the H or the middle of two H.", "film's_making": "The film is modelled by 7 cubic, periodic and stoichiometric cells of 162 atoms, with no surface and no hydrogen of their own. A learned potential cooled each from a melt, at 10 K/ps from 1,900 to 700 K, at no pressure. 3 more of this film's cells were dropped for beginning to crystallise. r²SCAN relaxed the cells to zero pressure, though a cube keeps a shear stress of about 1 GPa, and aged them: it put a vacancy (neutral, and +2) or a proton at each O, or a hydride beside each metal atom, relaxed, undid that and relaxed again, and kept any form that was over 0.04 eV lower with no O–O or metal–metal bond. A wider search can still find lower ones. A sputtered or ALD film isn't made so, and its structure may differ.", "known_errors": "At 34 sites r²SCAN's search was repeated with twice the effort and another seed. Of their 50 lowest barriers, 37 stayed within 0.05 eV. The rest moved by a median of 24%, and three several-fold, mostly as the defect began in another form. At the full cutoff and with opposite finite differences, 12 hops' r²SCAN prefactors moved by 0.08 of a decade (root mean square; 20%), but the harmonic approximation itself wasn't tested. Converged again in cells eight times as large, in r²SCAN at the lower cutoff, 61 barriers moved by 0.10 eV (root mean square; 12% of their mean), and most where the defect rearranges the film widely. Nine more had saddles whose filled level lay over r²SCAN's conduction edge or within 0.3 eV of it, and at least four of those ionised. Even with their electrons kept at the defect, the nine fell by 25% on average (17% in HSE06 at those structures), and two by over 75%. At the same structures, 31 r²SCAN barriers differed in VASP by 0.05 eV (root mean square; 6%). Against the RPA at the same structures, 36 barriers of defects with H were on average 12% lower in r²SCAN, and 7 to 8% in HSE06 and DD-PBE0, while HISS's scattered by 12%. For 24 of bare vacancies, the root mean square difference was 5% in HSE06 and DD-PBE0, 10% in r²SCAN and 14% in HISS. ", "lab_check": "We found no measurement of single hops in a film, or of H⁻'s, so only H⁺'s long-range diffusion was tested. For H⁺ in crystalline In₂O₃, HSE06's diffusivity at 450 °C was 6 times the measured one, within our bar of 30 times, but its activation energy was 44% (0.21 eV) too high, which misses our bar of 25%. In amorphous InGaZnO₄, HSE06's diffusivity (a geometric mean of eight cells) was off from four measured ones by a factor of 12 (from the logarithms' root mean square), within the bar of 30, being about 12 times too low at 100 °C and 19 times too high at 400. Its activation energy was 54% (0.44 eV) over the slope through those four, which misses the bar of 25%, and the other methods' were 46 to 68% over. The search was widened after the first comparison, in which HSE06 had a factor of 14 and 61%. The four are from one study, by way of a later paper's figure, of films rich in H whose ratio we took to be 1:1:1, and don't lie on one line: deuterium's slope up to 200 °C is 0.89 eV, and H's from 300 °C is 1.29. In crystalline ZnO, where we set no bar as measured slopes disagree, HSE06's diffusivity at 300 °C was about 85 times two measured ones, which traps may lower. Models of films' anneals and transistors' drift that were built on like calculations have missed their tests against measurements.", "cell": {"atoms": "In24 Ga12 Zn36 O90", "side_Å": 12.63, "film's_density_g/cm³": 6.06}, "site": "cell 4, site 109, an O that was chosen at random, apart from its cell's others", "charges": [{"charge": "+1", "start": {"hydrogen_is": "a hydroxyl", "hydrogen": [{"nearest_O_Å": 0.981, "next_O_Å": 1.82, "between_those_O_Å": 2.76, "nearest_O's_metals": "Zn at 2.02 Å (5 O), In at 2.17 Å (6 O), Zn at 2.18 Å (5 O)", "Bader_charge_e": 0.59}]}, "search": "16 relaxations at neighbouring places, 39 NEBs and 48 saddles, after pooling with another search in this cell", "hops": [{"hop": "the proton moves to another O", "saddles_on_the_way": 4, "H_moves_Å": [2.98], "film's_change": {"furthest_move": "Zn by 0.76 Å", "move_over_0.5_Å": "2 Zn, 2 O and 2 In", "bonds_broken": "2 In–O and 3 Zn–O", "bonds_made": "4 In–O and 2 Zn–O"}, "saddle": {"its_unstable_mode_moves_most": "H", "hydrogen": [{"nearest_O_Å": 1.208, "next_O_Å": 1.21, "between_those_O_Å": 2.36, "nearest_O's_metals": "Zn at 2.02 Å (5 O), In at 2.07 Å (6 O), Zn at 2.09 Å (5 O)", "Bader_charge_e": 0.6}], "atoms_within_3.5_Å_of_the_moving_H_xyz": "H 0.00 0.00 0.00; O -0.03 1.13 0.42; O 0.53 -1.01 -0.39; Zn 1.77 0.85 -0.46; In -0.09 -2.35 1.18; Zn -0.98 0.99 2.28; In -2.70 -0.19 -0.82; In -0.16 -1.77 -2.31; O -1.84 -2.09 -0.87; O -0.95 -0.89 2.78; In -1.02 2.91 0.00; O -2.83 0.39 1.19; O -2.12 1.68 -1.61; Zn 2.85 -0.94 1.08; O 3.01 1.00 1.11; O 1.69 -1.73 2.36", "imaginary_wavenumber_cm⁻¹": 763}, "end": {"hydrogen_is": "a hydroxyl", "hydrogen": [{"nearest_O_Å": 1.001, "next_O_Å": 1.6, "between_those_O_Å": 2.55, "nearest_O's_metals": "In at 2.19 Å (6 O), Zn at 2.30 Å (5 O), In at 2.32 Å (6 O)", "Bader_charge_e": 0.61}]}, "end_over_the_start_eV": {"r²SCAN": 0.17, "HSE06": 0.19, "DD-PBE0": 0.2, "HISS": 0.27, "HSE06, relaxed": 0.19}, "barrier_eV": {"r²SCAN": 0.33, "HSE06": 0.39, "DD-PBE0": 0.41, "HISS": 0.54, "HSE06, relaxed": 0.39}, "barrier's_range_across_methods": {"eV": 0.21, "percent_of_their_mean": 50}, "zero-point_change_eV": -0.15, "other_saddles_that_slow_it": [{"over_r²SCAN's_highest_eV": {"r²SCAN": -0.02, "HSE06": 0.02, "DD-PBE0": 0.01, "HISS": 0.02}, "imaginary_wavenumber_cm⁻¹": 48, "zero-point_change_eV": -0.06, "prefactor_THz": {"100 °C": 160.0, "250 °C": 130.0, "400 °C": 120.0}}, {"over_r²SCAN's_highest_eV": {"r²SCAN": -0.09, "HSE06": -0.05, "DD-PBE0": -0.06, "HISS": -0.03}, "imaginary_wavenumber_cm⁻¹": 87, "zero-point_change_eV": -0.07, "prefactor_THz": {"100 °C": 160.0, "250 °C": 120.0, "400 °C": 100.0}}, {"over_r²SCAN's_highest_eV": {"r²SCAN": -0.16, "HSE06": -0.17, "DD-PBE0": -0.19, "HISS": -0.25}, "imaginary_wavenumber_cm⁻¹": 86, "zero-point_change_eV": -0.04, "prefactor_THz": {"100 °C": 29.0, "250 °C": 26.0, "400 °C": 25.0}}], "rates": {"100 °C": {"prefactor_THz": 860.0, "log10_of_the_rate_per_second": {"r²SCAN": 9.8, "HSE06": 8.5, "DD-PBE0": 8.4, "HISS": 6.6, "HSE06, relaxed": 8.5}, "range_in_decades": 3.2, "H's_rate_over_D's": 1.5}, "250 °C": {"prefactor_THz": 290.0, "log10_of_the_rate_per_second": {"r²SCAN": 10.8, "HSE06": 9.9, "DD-PBE0": 9.8, "HISS": 8.5, "HSE06, relaxed": 9.9}, "range_in_decades": 2.3, "H's_rate_over_D's": 1.5}, "400 °C": {"prefactor_THz": 160.0, "log10_of_the_rate_per_second": {"r²SCAN": 11.3, "HSE06": 10.7, "DD-PBE0": 10.6, "HISS": 9.6, "HSE06, relaxed": 10.7}, "range_in_decades": 1.7, "H's_rate_over_D's": 1.4}}, "notes": ["Its rates, and H's over D's (in r²SCAN), count the other saddles given too, while the barrier and the prefactor beside them are those of r²SCAN's highest alone. A height over it is from single points at both saddles, as the search left them, with spin tested only at a narrow gap. Relaxed HSE06 takes HSE06's."]}, {"hop": "the proton moves to another O", "saddles_on_the_way": 2, "H_moves_Å": [1.55], "film's_change": {"furthest_move": "O by 0.69 Å", "move_over_0.5_Å": "1 O and 1 In", "bonds_broken": "1 In–O", "bonds_made": "3 In–O"}, "saddle": {"its_unstable_mode_moves_most": "H", "hydrogen": [{"nearest_O_Å": 1.208, "next_O_Å": 1.26, "between_those_O_Å": 2.44, "nearest_O's_metals": "Zn at 2.01 Å (5 O), Zn at 2.07 Å (5 O), In at 2.09 Å (6 O)", "Bader_charge_e": 0.6}], "atoms_within_3.5_Å_of_the_moving_H_xyz": "H 0.00 0.00 0.00; O -1.13 0.01 -0.43; O 1.22 -0.22 0.19; Zn -0.17 -0.66 -2.06; Zn 1.07 -2.16 -0.21; Zn 1.32 0.20 2.14; O -0.62 0.46 2.40; Zn -2.32 -0.37 1.23; O 1.02 1.26 -2.15; In 1.66 2.16 -0.32; O -0.42 2.75 0.08; O -0.66 -2.50 -1.44; In -2.31 1.67 -0.88; Ga -1.04 2.17 1.77; O 0.69 -2.91 1.54; O 1.99 2.05 1.83", "imaginary_wavenumber_cm⁻¹": 956}, "end": {"hydrogen_is": "a hydroxyl", "hydrogen": [{"nearest_O_Å": 0.998, "next_O_Å": 1.73, "between_those_O_Å": 2.69, "nearest_O's_metals": "Zn at 2.01 Å (4 O), Zn at 2.04 Å (4 O)", "Bader_charge_e": 0.6}]}, "end_over_the_start_eV": {"r²SCAN": 0.21, "HSE06": 0.25, "DD-PBE0": 0.25, "HISS": 0.34, "HSE06, relaxed": 0.24}, "barrier_eV": {"r²SCAN": 0.41, "HSE06": 0.48, "DD-PBE0": 0.49, "HISS": 0.64, "HSE06, relaxed": 0.48}, "barrier's_range_across_methods": {"eV": 0.23, "percent_of_their_mean": 46}, "zero-point_change_eV": -0.16, "rates": {"100 °C": {"prefactor_THz": 2300.0, "log10_of_the_rate_per_second": {"r²SCAN": 9.8, "HSE06": 8.9, "DD-PBE0": 8.7, "HISS": 6.8, "HSE06, relaxed": 8.9}, "range_in_decades": 3.1, "H's_rate_over_D's": 3.4}, "250 °C": {"prefactor_THz": 650.0, "log10_of_the_rate_per_second": {"r²SCAN": 10.9, "HSE06": 10.2, "DD-PBE0": 10.1, "HISS": 8.7, "HSE06, relaxed": 10.2}, "range_in_decades": 2.2, "H's_rate_over_D's": 2.6}, "400 °C": {"prefactor_THz": 340.0, "log10_of_the_rate_per_second": {"r²SCAN": 11.5, "HSE06": 11.0, "DD-PBE0": 10.8, "HISS": 9.8, "HSE06, relaxed": 11.0}, "range_in_decades": 1.7, "H's_rate_over_D's": 2.1}}}, {"hop": "the proton moves to another O", "saddles_on_the_way": 4, "at_the_highest": "a rearrangement on the way", "H_moves_Å": [3.27], "film's_change": {"furthest_move": "O by 0.76 Å", "move_over_0.5_Å": "2 O, 1 Zn, 1 In and 1 Ga", "bonds_broken": "1 In–O and 2 Zn–O", "bonds_made": "3 In–O, 1 Ga–O and 1 Zn–O"}, "saddle": {"its_unstable_mode_moves_most": "O", "hydrogen": [{"nearest_O_Å": 1.005, "next_O_Å": 1.66, "between_those_O_Å": 2.64, "nearest_O's_metals": "Ga at 2.07 Å (5 O), In at 2.22 Å (5 O), In at 2.31 Å (5 O)", "Bader_charge_e": 0.62}], "moving_O's_metals": "Zn at 2.00 Å (4 O), In at 2.11 Å (5 O), Zn at 2.24 Å (5 O), In at 2.47 Å (6 O)", "atoms_within_3.5_Å_of_the_moving_O_xyz": "O 0.00 0.00 0.00; Zn -1.65 1.12 -0.08; In 0.30 -0.72 -1.96; Zn 1.93 0.42 1.05; In -0.08 -2.05 1.38; O 2.54 0.71 -0.79; In 1.27 2.24 -1.11; O 1.98 -1.49 1.42; O -0.75 -0.60 2.93; O -1.70 -1.17 -2.29; O 1.34 2.62 1.12; O 0.62 1.20 -2.89; O -1.87 -2.57 0.43; O -3.01 0.24 1.13; O -2.04 1.91 -1.84; O -1.72 2.56 1.29; O 1.21 -2.63 -1.94", "imaginary_wavenumber_cm⁻¹": 50}, "end": {"hydrogen_is": "a hydroxyl", "hydrogen": [{"nearest_O_Å": 1.03, "next_O_Å": 1.56, "between_those_O_Å": 2.58, "nearest_O's_metals": "Ga at 2.06 Å (5 O), In at 2.18 Å (6 O), In at 2.38 Å (5 O)", "Bader_charge_e": 0.61}]}, "end_over_the_start_eV": {"r²SCAN": 0.14, "HSE06": 0.25, "DD-PBE0": 0.27, "HISS": 0.48, "HSE06, relaxed": 0.24}, "barrier_eV": {"r²SCAN": 0.45, "HSE06": 0.54, "DD-PBE0": 0.55, "HISS": 0.72, "HSE06, relaxed": 0.53}, "barrier's_range_across_methods": {"eV": 0.28, "percent_of_their_mean": 50}, "zero-point_change_eV": -0.07, "other_saddles_that_slow_it": [{"over_r²SCAN's_highest_eV": {"r²SCAN": -0.1, "HSE06": -0.18, "DD-PBE0": -0.18, "HISS": -0.31}, "imaginary_wavenumber_cm⁻¹": 436, "zero-point_change_eV": -0.11, "prefactor_THz": {"100 °C": 190.0, "250 °C": 81.0, "400 °C": 51.0}}, {"over_r²SCAN's_highest_eV": {"r²SCAN": -0.12, "HSE06": -0.21, "DD-PBE0": -0.22, "HISS": -0.4}, "imaginary_wavenumber_cm⁻¹": 56, "zero-point_change_eV": -0.02, "prefactor_THz": {"100 °C": 9.5, "250 °C": 8.4, "400 °C": 7.8}}], "rates": {"100 °C": {"prefactor_THz": 260.0, "log10_of_the_rate_per_second": {"r²SCAN": 8.1, "HSE06": 7.1, "DD-PBE0": 6.9, "HISS": 4.6, "HSE06, relaxed": 7.2}, "range_in_decades": 3.5, "H's_rate_over_D's": 1.2}, "250 °C": {"prefactor_THz": 190.0, "log10_of_the_rate_per_second": {"r²SCAN": 9.5, "HSE06": 9.0, "DD-PBE0": 8.9, "HISS": 7.3, "HSE06, relaxed": 9.0}, "range_in_decades": 2.2, "H's_rate_over_D's": 1.3}, "400 °C": {"prefactor_THz": 160.0, "log10_of_the_rate_per_second": {"r²SCAN": 10.2, "HSE06": 9.9, "DD-PBE0": 9.9, "HISS": 8.8, "HSE06, relaxed": 10.0}, "range_in_decades": 1.4, "H's_rate_over_D's": 1.2}}, "notes": ["Its rates, and H's over D's (in r²SCAN), count the other saddles given too, while the barrier and the prefactor beside them are those of r²SCAN's highest alone. A height over it is from single points at both saddles, as the search left them, with spin tested only at a narrow gap. Relaxed HSE06 takes HSE06's."]}, {"hop": "the proton moves to another O", "saddles_on_the_way": 4, "H_moves_Å": [3.26], "film's_change": {"furthest_move": "Zn by 0.99 Å", "move_over_0.5_Å": "3 Zn, 4 O and 1 In", "bonds_broken": "2 In–O and 4 Zn–O", "bonds_made": "4 In–O, 1 Ga–O and 4 Zn–O"}, "saddle": {"its_unstable_mode_moves_most": "H", "hydrogen": [{"nearest_O_Å": 1.199, "next_O_Å": 1.26, "between_those_O_Å": 2.45, "nearest_O's_metals": "Zn at 2.03 Å (4 O), In at 2.05 Å (6 O), Zn at 2.21 Å (5 O)", "Bader_charge_e": 0.6}], "atoms_within_3.5_Å_of_the_moving_H_xyz": "H 0.00 0.00 0.00; O 1.09 0.49 -0.06; O -1.19 -0.38 0.10; Zn 0.55 0.59 2.08; In -1.10 -0.95 -1.96; In 0.53 2.30 -0.84; O 0.36 -1.31 2.43; O -0.55 1.01 -2.54; Zn -2.82 0.95 0.13; In -1.38 -2.15 1.56; O 0.09 2.54 1.59; Zn 2.84 0.15 -1.03; O 2.25 -1.65 -1.48; O -0.14 -2.83 -1.81; In 1.51 -3.04 -0.09", "imaginary_wavenumber_cm⁻¹": 907}, "end": {"hydrogen_is": "a hydroxyl", "hydrogen": [{"nearest_O_Å": 0.994, "next_O_Å": 1.7, "between_those_O_Å": 2.68, "nearest_O's_metals": "Zn at 2.14 Å (4 O), In at 2.18 Å (5 O), In at 2.36 Å (6 O)", "Bader_charge_e": 0.59}]}, "end_over_the_start_eV": {"r²SCAN": 0.29, "HSE06": 0.33, "DD-PBE0": 0.35, "HISS": 0.47, "HSE06, relaxed": 0.33}, "barrier_eV": {"r²SCAN": 0.48, "HSE06": 0.55, "DD-PBE0": 0.57, "HISS": 0.75, "HSE06, relaxed": 0.55}, "barrier's_range_across_methods": {"eV": 0.27, "percent_of_their_mean": 47}, "zero-point_change_eV": -0.16, "rates": {"100 °C": {"prefactor_THz": 1500.0, "log10_of_the_rate_per_second": {"r²SCAN": 8.7, "HSE06": 7.7, "DD-PBE0": 7.4, "HISS": 5.0, "HSE06, relaxed": 7.7}, "range_in_decades": 3.7, "H's_rate_over_D's": 3.4}, "250 °C": {"prefactor_THz": 420.0, "log10_of_the_rate_per_second": {"r²SCAN": 10.0, "HSE06": 9.3, "DD-PBE0": 9.1, "HISS": 7.4, "HSE06, relaxed": 9.3}, "range_in_decades": 2.6, "H's_rate_over_D's": 2.5}, "400 °C": {"prefactor_THz": 220.0, "log10_of_the_rate_per_second": {"r²SCAN": 10.7, "HSE06": 10.2, "DD-PBE0": 10.1, "HISS": 8.7, "HSE06, relaxed": 10.2}, "range_in_decades": 2.0, "H's_rate_over_D's": 2.1}}}]}, {"charge": "−1", "start": {"hydrogen_is": "H on metal", "hydrogen": [{"nearest_O_Å": 2.134, "its_metals": "Zn at 1.55 Å (3 O), Zn at 1.75 Å (4 O), Zn at 1.92 Å (4 O)", "Bader_charge_e": -0.42}]}, "search": "41 relaxations at neighbouring places, 18 NEBs and 25 saddles", "ionising": "It can give electrons to the conduction band, as it becomes a hydroxyl. In r²SCAN the lowest such way found has its top 0.89 eV over the start. That is only an upper bound, and has no rate, since the band lies well over its true edge at this k-point.", "hops": [{"hop": "H moves among the metals", "saddles_on_the_way": 2, "H_moves_Å": [2.73], "film's_change": {"furthest_move": "O by 1.42 Å", "move_over_0.5_Å": "3 O and 1 In", "bonds_broken": "3 In–O and 1 Zn–O", "bonds_made": "1 In–O and 3 Zn–O"}, "saddle": {"its_unstable_mode_moves_most": "O", "hydrogen": [{"nearest_O_Å": 2.206, "its_metals": "Zn at 1.64 Å (4 O), Zn at 1.66 Å (4 O)", "Bader_charge_e": -0.42}], "moving_O's_metals": "Zn at 1.89 Å (4 O), Zn at 1.94 Å (4 O), Zn at 2.00 Å (4 O), Zn at 2.49 Å (4 O)", "atoms_within_3.5_Å_of_the_moving_O_xyz": "O 0.00 0.00 0.00; Zn 1.72 -0.75 -0.20; Zn -0.52 1.78 -0.57; Zn -0.62 -1.68 0.89; Zn -0.83 -1.08 -2.08; In 0.94 0.71 2.56; H -2.31 -0.64 -1.48; O -2.40 1.71 -0.22; O 0.00 -1.12 2.74; O 2.68 0.13 1.28; O 2.46 0.85 -1.54; O -2.46 -1.73 0.62; Zn -3.26 0.03 -0.32; O 0.75 -3.00 1.07; O -0.50 2.13 -2.57; O 0.10 3.41 0.38; O 0.85 -1.13 -3.17; O 2.42 -2.21 -1.17", "imaginary_wavenumber_cm⁻¹": 195}, "end": {"hydrogen_is": "H on metal", "hydrogen": [{"nearest_O_Å": 2.211, "its_metals": "Zn at 1.63 Å (4 O), Zn at 1.94 Å (4 O), In at 2.10 Å (6 O)", "Bader_charge_e": -0.45}]}, "end_over_the_start_eV": {"r²SCAN": 0.51, "HSE06": 0.45, "DD-PBE0": 0.43, "HISS": 0.31, "HSE06, relaxed": 0.44}, "barrier_eV": {"r²SCAN": 0.72, "HSE06": 0.73, "DD-PBE0": 0.72, "HISS": 0.65, "HSE06, relaxed": 0.72}, "barrier's_range_across_methods": {"eV": 0.07, "percent_of_their_mean": 10}, "zero-point_change_eV": -0.01, "rates": {"100 °C": {"prefactor_THz": 24.0, "log10_of_the_rate_per_second": {"r²SCAN": 3.6, "HSE06": 3.6, "DD-PBE0": 3.7, "HISS": 4.6, "HSE06, relaxed": 3.6}, "range_in_decades": 1.0, "H's_rate_over_D's": 1.1}, "250 °C": {"prefactor_THz": 24.0, "log10_of_the_rate_per_second": {"r²SCAN": 6.4, "HSE06": 6.4, "DD-PBE0": 6.5, "HISS": 7.1, "HSE06, relaxed": 6.4}, "range_in_decades": 0.7, "H's_rate_over_D's": 1.1}, "400 °C": {"prefactor_THz": 24.0, "log10_of_the_rate_per_second": {"r²SCAN": 8.0, "HSE06": 7.9, "DD-PBE0": 8.0, "HISS": 8.5, "HSE06, relaxed": 8.0}, "range_in_decades": 0.5, "H's_rate_over_D's": 1.1}}}, {"hop": "H moves among the metals", "saddles_on_the_way": 1, "H_moves_Å": [2.45], "film's_change": {"furthest_move": "O by 1.42 Å", "move_over_0.5_Å": "2 O", "bonds_broken": "1 In–O, 1 Ga–O and 2 Zn–O", "bonds_made": "3 Zn–O"}, "saddle": {"its_unstable_mode_moves_most": "H", "hydrogen": [{"nearest_O_Å": 2.259, "its_metals": "Zn at 1.58 Å (3 O), Zn at 1.85 Å (4 O)", "Bader_charge_e": -0.36}], "atoms_within_3.5_Å_of_the_moving_H_xyz": "H 0.00 0.00 0.00; Zn 0.08 1.27 -0.95; Zn 0.06 0.59 1.76; O 0.55 -2.03 -0.81; O -1.85 0.67 1.43; O 0.74 2.35 0.89; O 1.30 -0.84 2.13; O 1.30 0.76 -2.47; Zn 2.42 1.46 0.68; Zn -2.72 -0.86 0.60; O 3.03 -0.11 -0.19; Zn -1.13 -2.37 -1.54; O -1.34 1.74 -2.17; In 1.95 -1.29 -2.11; In 1.90 -2.40 0.84", "imaginary_wavenumber_cm⁻¹": 128}, "end": {"hydrogen_is": "H on metal", "hydrogen": [{"nearest_O_Å": 2.383, "its_metals": "Zn at 1.66 Å (3 O), Zn at 1.86 Å (4 O)", "Bader_charge_e": -0.42}]}, "end_over_the_start_eV": {"r²SCAN": 0.68, "HSE06": 0.67, "DD-PBE0": 0.66, "HISS": 0.66, "HSE06, relaxed": 0.67}, "barrier_eV": {"r²SCAN": 0.87, "HSE06": 0.97, "DD-PBE0": 0.97, "HISS": 1.04, "HSE06, relaxed": 0.97}, "barrier's_range_across_methods": {"eV": 0.18, "percent_of_their_mean": 18}, "zero-point_change_eV": -0.05, "rates": {"100 °C": {"prefactor_THz": 47.0, "log10_of_the_rate_per_second": {"r²SCAN": 2.0, "HSE06": 0.5, "DD-PBE0": 0.5, "HISS": -0.4, "HSE06, relaxed": 0.5}, "range_in_decades": 2.4, "H's_rate_over_D's": 1.1}, "250 °C": {"prefactor_THz": 39.0, "log10_of_the_rate_per_second": {"r²SCAN": 5.2, "HSE06": 4.2, "DD-PBE0": 4.2, "HISS": 3.5, "HSE06, relaxed": 4.2}, "range_in_decades": 1.7, "H's_rate_over_D's": 1.1}, "400 °C": {"prefactor_THz": 35.0, "log10_of_the_rate_per_second": {"r²SCAN": 7.1, "HSE06": 6.3, "DD-PBE0": 6.3, "HISS": 5.7, "HSE06, relaxed": 6.2}, "range_in_decades": 1.3, "H's_rate_over_D's": 1.1}}}]}], "note_on_the_runs": "A run of rough relaxations has up to four, with the time of all and the steps of the longest.", "run_times": ["rough r²SCAN relaxations of a search, in our DFT code, 15 runs (163 atoms): 158 to 2,032 s each on 4 vCPUs (AMD EPYC, Intel Xeon).", "rough r²SCAN bands, with their saddles and descents, in our DFT code, 31 runs (163 atoms): 123 to 4,686 s each on 8 vCPUs (AMD EPYC, Intel Xeon).", "rough r²SCAN bands, with their saddles and descents, in our DFT code, 26 runs (163 atoms): 150 to 9,561 s each on 4 vCPUs (AMD EPYC, Intel Xeon).", "a rough r²SCAN saddle and its descents, in our DFT code, 2 runs (163 atoms): 308 to 482 s each on 4 vCPUs (AMD EPYC).", "r²SCAN saddle search and single point, in our DFT code, 7 runs (163 atoms): 193 to 947 s each on 8 vCPUs (AMD EPYC, AMD EPYC 9755, Intel Xeon).", "single points in HSE06, DD-PBE0, HISS, with the search for lower states, in our DFT code, 12 runs (163 atoms): 38 to 67 s each on one H100.", "HSE06 saddle search and single point, in our DFT code, 6 runs (163 atoms): 27 to 60 s each on one H100.", "r²SCAN relaxation and single point, in our DFT code, 6 runs (163 atoms): 169 to 814 s each on 8 vCPUs (AMD EPYC, AMD EPYC 9755, Intel Xeon).", "HSE06 relaxation and single point, in our DFT code, 6 runs (163 atoms): 23 to 35 s each on one H100.", "the whole cell's rough r²SCAN force constants, by finite differences, in our DFT code, 14 runs (163 atoms): 169 to 262 s each on one H100.", "single points in r²SCAN, HSE06, DD-PBE0, HISS, with the search for lower states, in our DFT code, 10 runs (163 atoms): 42 to 55 s each on one H100."]}